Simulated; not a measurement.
{"formula": "Sr6Sb2AsP", "space_group": "P2_1/c", "property": "Mössbauer parameters", "of": {"nucleus": "121Sb"}, "method": {"name": "r²SCAN+rVV10", "program": "dft", "known_error": "In our tests its isomer shifts missed 16 measured ones by 0.5 mm/s on average, and its quadrupole couplings missed 83 measured ones of various elements, three of them Sb's, by 10% in the median."}, "notes": ["The parameters are for atoms at rest. Velocities are for the γ ray of 37.13 keV. The coupling is eQVzz, for the ground level's tabulated quadrupole moment Q of −543 mb (Stone, IAEA, INDC(NDS)-0833, 2021).", "The isomer shift is against InSb, from the density at the nucleus by a straight line that is fitted to the measured shifts of 16 sites. In our tests that line put InSb itself at +0.47 mm/s, and not at zero. How well it ranks similar crystals hasn't been tested.", "Spin–orbit coupling is left out, which can move the gradients at and beside Sb. In our tests it moved some heavy elements' by next to nothing, and Bi's in Bi₂Se₃ by over half.", "The remaining notes are on the crystal's structure and ground state.", "The gap in r²SCAN+rVV10 is typically 20 to 30% too narrow, by our tests."], "structure": {"cell": {"a": 7.85, "b": 8.362, "c": 13.678, "beta": 125}, "sites": [["Sr", "4e", 0.1308, 0.1908, 0.4391], ["Sr", "4e", 0.2513, 0.6953, 0.4381], ["Sr", "4e", 0.3758, 0.0548, 0.2524], ["Sb", "4e", 0.227, 0.074, 0.7498], ["As", "2a", 0, 0, 0], ["P", "2d", 0.5, 0, 0.5]], "relaxed_in": "r²SCAN+rVV10", "starting_structure": "a calculated one from the Alexandria database"}, "values": {"sites": {"Sb": {"isomer_shift_mm_per_s": 1.17, "quadrupole_coupling_mm_per_s": 2.28, "Vzz_1e21_V_per_m2": -5.19, "asymmetry": 0.38, "Vzz_axis": "at 19° to its shortest bond (to Sr)"}}}, "ground_state": {"method": "r²SCAN+rVV10", "program": "dft", "energy_above_hull_meV_per_atom": 10, "magnetic_order": "none"}, "notes_on_the_results": {"notes": ["By Löwdin's projections, Sb's valence shell holds 1.51 s and 4.07 p electrons, of which the p orbital along the axis of Vzz holds 1.37 electrons, and the two across it 1.35 each on average. These counts move charge from anions to cations, so they compare only between sites with like neighbours, and to about 0.03 electron. In our tests an imbalance of under 0.2 electron followed the gradient poorly. In a few test crystals an s electron was worth about −19 mm/s of shift, and a p electron +1."]}, "run_times": {"this_property": ["r²SCAN+rVV10 single point with electric field gradients (20 atoms, 60 k-points): 20 s on 16 vCPUs (AMD EPYC).", "r²SCAN+rVV10 single point (20 atoms, 60 k-points): 37 s on 16 vCPUs (AMD EPYC).", "Together these used 15 vCPU-minutes."]}}